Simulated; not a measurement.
{"property": "adsorption energy", "adsorbate": "propene", "adsorbate_name": "propene", "adsorbate_formula": "C3H6", "surface": "bare Cu(111)", "series": ["Adsorption of propene on the metals, nitrides and oxides that meet in selective deposition, changing the surface"], "definition": "The energy of the slab with one adsorbate, less those of the relaxed clean slab and the free adsorbate, so that a negative one means binding. It has no zero-point, thermal or spin–orbit term.", "method": "Plane-wave PAW DFT in our DFT code, with a dipole correction and Gaussian smearing of 0.2 eV, extrapolated to none. r²SCAN+rVV10 relaxed the slabs at a cutoff of 570 eV with a shifted 2×2 mesh, and their energies are single points with a shifted 4×4 mesh. rev-vdW-DF2 and vdW-DF2 each relaxed the lowest structure and its references again, with no search of its own (so a looser form may be lower in it) and with the slab scaled to its own lattice, at 510 eV (570 for vdW-DF2). VASP 6.6.1 repeated the main single points at 600 eV, from two starts of the spins and with a free moment. Its slabs had real-space projectors, and each of their starts began with a rough run in RPBE. The free adsorbate is in a box, at Γ with 0.01 eV of smearing, relaxed from a conformer that the learned potential OrbMol chose. Our DFT code's cutoffs are the middle of a smooth edge, and its single points have its search for lower electronic states. The slab's runs have no spin.", "slab": "The slab was cut from the bulk crystal, with 4 atomic layers. The lowest 2 are held at the bulk's places. Its cell has 64 Cu, and one adsorbate on one side, which is 1.14 per nm².", "search": "The learned potential PET-MAD with D3 and another learned potential proposed poses from 240 starts and 48 further moves. DFT took a few steps in 4 trials, and went on to relax 3. The search was for the whole molecule, and didn't look for its reactions, whose products may lie much lower. Starts were put in contact, so a barrier may lie between the gas and a structure here.", "known_errors": "Against 16 measured energies of NH₃ and small organic molecules on Cu, Ag, Au and Pt, r²SCAN+rVV10 failed our check. It missed them by 0.22 eV on average (31% of their mean), always binding too strongly, and changes between like cases by 0.22 eV (42%). The other methods' errors in the energies were 11% in rev-vdW-DF2, 34% in vdW-DF2 and 55% in RPBE (4 cases). Against the RPA on its own structures, on Cu, Ru, Mo and TiN, r²SCAN+rVV10 bound molecules more strongly by 0.42 eV on average (44%, in 38 cases), and atoms and radicals by 0.45 eV (12%, in 17). rev-vdW-DF2 did so by 21% and 13%. In 70 random cases, two searches that were at least as thorough as this one differed by over 0.05 eV in five (by up to 1.2 eV, or about 50%), and in a sixth only one of them found a minimum with the molecule whole. So a lower structure is missed in a few per cent or more. In 25 cases, 1.3 to 2 times the area moved the energy by 0.02 eV on average (1%), and 0.19 at most. On ten metallic faces two more held layers moved CO's and O's energies by 0.06 eV on average (2%), and by 0.13 at most.", "adsorption_energy_eV": {"r²SCAN+rVV10": -0.64, "rev-vdW-DF2": -0.44, "vdW-DF2": -0.3, "r²SCAN+rVV10 in VASP": -0.65}, "agreement": "The 3 functionals agree on the sign. They span 0.34 eV, or 53% of r²SCAN+rVV10's value.", "log10_of_the_desorption_rate_per_s": {"about": "Only an estimate, which takes the binding energy for the barrier. Its prefactor of 1e16 per second is assumed, and could be off by two or three powers of ten. Each 0.1 eV of error in the energy is about another, and r²SCAN+rVV10 mostly binds too strongly, so the true rate is probably higher, and may lie outside the range. A reaction may come first.", "150 °C": {"r²SCAN+rVV10": 8, "range_over_the_functionals": [8, 12]}, "300 °C": {"r²SCAN+rVV10": 10, "range_over_the_functionals": [10, 13]}}, "in_r²SCAN+rVV10": {"geometry": {"about": "A bond here is a distance within 0.4 Å of the sum of two covalent radii, or 0.3 Å with H.", "binding": "2 of its C are each bonded to 1 Cu of the surface.", "bonds_to_the_surface": {"adsorbate C (which had bonds to 1 C and 2 H) to surface Cu": {"ang": [2.23], "bond_index_ICOBI": [0.18]}, "adsorbate C (which had bonds to 2 C and 1 H) to surface Cu": {"ang": [2.29], "bond_index_ICOBI": [0.16]}}, "height_of_its_lowest_C_over_the_outermost_Cu_ang": 2.28, "its_most_changed_bonds_free_and_adsorbed_ang": {"C–C": [[1.327, 1.37], [1.491, 1.495]]}, "largest_move_in_the_slab_but_for_H_ang": {"Cu": 0.21}, "shortest_distance_to_its_periodic_images_ang": 5.83}, "parts_of_the_energy_eV": {"straining_the_slab": 0.11, "straining_the_adsorbate": 0.2, "between_its_periodic_images_without_the_slab": 0.0, "joining_the_two_in_those_shapes": -0.95}, "rVV10's_term_within_the_whole_eV": -0.34, "bader_charges_e": {"net_on_the_adsorbate's_atoms": -0.01, "at_its_closest_bonds_before_and_after": {"adsorbate C (which had bonds to 1 C and 2 H)": [-0.04, -0.13], "adsorbate C (which had bonds to 2 C and 1 H)": [-0.02, -0.08], "surface Cu": [-0.03, 0.13]}}, "dipole_of_the_free_adsorbate_debye": 0.46, "work_function_clean_and_covered_eV": [4.93, 4.04], "d_band_centre_of_the_clean_site_from_the_fermi_level_eV": {"Cu": -2.6}, "other_relaxed_structures": [{"binding": "No atom of it is within bonding distance of the surface, and it has no ordinary hydrogen bond.", "energy_from_the_same_zero_eV": -0.22}], "structure": {"about": "In Å, from the slab's nearest atom, with z along the outward normal.", "cell_ang": [[10.07, 0.0, 0.0], [-5.035, 8.721, 0.0], [0.0, 0.0, 27.0]], "adsorbate": ["C -0.79 0.25 2.07", "C 0.45 -0.30 2.22", "C 1.64 0.47 2.71", "H -0.94 1.31 2.25", "H -1.68 -0.37 2.06", "H 0.53 -1.39 2.25", "H 2.58 0.11 2.28", "H 1.71 0.34 3.79", "H 1.55 1.53 2.49"], "nearest_atoms_of_the_slab": ["Cu 0.00 0.00 0.00", "Cu -2.54 -0.01 -0.24", "Cu 2.54 -0.01 -0.24", "Cu -1.26 2.20 -0.23", "Cu 1.27 -2.20 -0.23", "Cu 1.27 2.21 -0.25", "Cu -1.27 -2.22 -0.25", "Cu 3.79 2.18 -0.23", "Cu 5.04 -0.01 -0.22", "Cu -3.78 -2.19 -0.21", "Cu 3.79 -2.19 -0.21", "Cu -3.77 2.18 -0.22"]}}, "as_the_other_functionals_relaxed_it": {"rev-vdW-DF2": {"lattice_longer_by_percent": 1.3, "bond_from_its_C_to_Cu_ang": 2.3}, "vdW-DF2": {"lattice_longer_by_percent": 5.4, "binding": "No atom of it is within bonding distance of the surface, and it has no ordinary hydrogen bond.", "distance_from_its_C_to_Cu_ang": 3.23}}, "orbital_levels_from_the_vacuum_eV": {"about": "An empty level within 1.2 eV of the vacuum is left out.", "r²SCAN+rVV10": {"free_adsorbate": {"highest_filled": -6.41}}}, "runs_below": "They are those on the slab with its adsorbate, and any that ran out of memory. The references' had like inputs, and are left out with their warnings. The first steps were stopped after six on purpose, which our DFT code can call a failure.", "run_times": ["relaxations with a learned potential, and not DFT (73 atoms): 27 s on one shared H100.", "search for poses with the learned potential PET-MAD-S 1.6.0 and D3 (73 atoms): 1,526 s on 16 vCPUs (Intel Xeon).", "r²SCAN+rVV10 first steps from several poses in our DFT code (73 atoms): 1,059 s on 8 vCPUs (AMD EPYC).", "r²SCAN+rVV10 relaxation in our DFT code, 3 runs (73 atoms): 104 to 367 s each on 8 vCPUs (AMD EPYC, Intel Xeon).", "r²SCAN+rVV10 single point in our DFT code, 2 runs (73 atoms): 321 to 928 s each on 16 vCPUs (AMD EPYC).", "rev-vdW-DF2 relaxation in our DFT code (73 atoms): 585 s on 8 vCPUs (AMD EPYC).", "rev-vdW-DF2 single point in our DFT code (73 atoms): 75 s on 16 vCPUs (AMD EPYC).", "vdW-DF2 relaxation in our DFT code (73 atoms): 1,070 s on 8 vCPUs (AMD EPYC).", "vdW-DF2 single point in our DFT code (73 atoms): 116 s on 16 vCPUs (Intel Xeon)."]}